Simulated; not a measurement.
{"film": "amorphous In–Ga–Zn oxide (In:Ga:Zn = 1:2:1)", "defect": "two H in an oxygen vacancy", "method": "Plane-wave PAW DFT in VASP 6.6.1, with the potentials In_d, Ga_d_GW, Zn, O and H, at 450 eV, in a periodic amorphous cell of about 72 metal atoms, made self-consistent at the one k-point (¼, ¼, ¼). Each run begins with a rough one in PBEsol, which in a charged cell gives a BRMIX warning, as it starts from neutral atoms. Every run is a single point at a structure that r²SCAN relaxed in our DFT code, in a cell that a learned potential had quenched. A defect's structure is a minimum from a search about one site. It needn't be the lowest there, nor its charge the stable one. The cell has one defect for about 100 O, and a uniform background cancels any charge. Its O are matched to the perfect film's by the least movement, which also names any vacant site, and a distance from the defect is from the nearest of that site and its H. r²SCAN and LAK are meta-GGAs, and HSE06 is a screened hybrid. A shift is a core electron's binding energy, as XPS sees it, less its element's mean in the perfect cell. An initial-state shift has no hole, and is that of the depth of r²SCAN's 1s level, for the metals too. A shift with the hole comes from the cost in total energy of taking an electron from one atom's O 1s, In 3d, Ga 2p or Zn 2p shell and out of the cell, while the valence electrons relax, without spin, and the atoms and the other core electrons are held. That cost less the 1s level's depth is set against its mean over eight O, or two atoms of that metal, drawn at random from the perfect cell, and the difference is added to the initial-state shift. A defect's cell is aligned with the perfect one on the levels of the half of the atoms that lie furthest from the defect. The atoms described are any hydroxyl's O, the nearest metal to any H on metal and, where electrons are trapped, the nearby metal or pair of metals whose spheres gain most s electrons in r²SCAN. Beside an H, those must also match the metals that hold the electrons in our DFT code. If that leaves no O or no metal, the most changed one is added, which is that within 4 Å whose 1s level the defect moves most, up or down. In, Ga and Zn count as bonded to O within 2.65, 2.35 and 2.5 Å, and to H within 2.45, 2.2 and 2.25, and H to O within 1.3.", "film's_making": "The film is modelled by 8 cubic, periodic and stoichiometric cells of 171 atoms, with no surface and no hydrogen of their own. A learned potential cooled each from a melt, at 10 K/ps from 1,900 to 700 K, at no pressure. r²SCAN relaxed the cells to zero pressure, though a cube keeps a shear stress of about 1 GPa, and aged them: it put a vacancy (neutral, and +2) or a proton at each O, or a hydride beside each metal atom, relaxed, undid that and relaxed again, and kept any form that was over 0.04 eV lower with no O–O or metal–metal bond. A wider search can still find lower ones. A sputtered or ALD film isn't made so, and its structure may differ.", "known_errors": "An initial-state shift can have the wrong sign beside a defect: in our first 450 or so defects, r²SCAN's hole added 0.4 to 1.0 eV at a hydroxyl, and took 0.3 to 1.0 eV from a metal with trapped electrons, 0.2 ± 0.1 from a hydride's metal and 0.1 ± 0.2 from an O beside a vacancy. Beside a charged defect that was alone, with no free carriers, the shifts would be roughly 0.2 eV higher for each positive charge and lower for each negative one, which can be 100% of them, and that isn't added. The few drawn atoms leave the zero of the shifts with a hole unsure by about 0.04 eV, or 8% of a shift of 0.5 eV. In five defects' cells, a cutoff of 600 eV or four k-points moved r²SCAN's shifts by at most 0.01 eV, or 2% of their mean size. Between gases, such shifts were within about 5% of those of PySCF with all electrons, though each metal had only two or three gases. No larger cell was tried, and no second code has repeated a film.", "lab_check": "Against hydroxyls' measured O 1s shifts in eight crystalline hydroxides and oxyhydroxides, r²SCAN's were 14% (0.16 eV) off on average, mostly too small, which passes our bar of 25%. LAK's and HSE06's were 12% off. In amorphous InGaZnO₄, ZnGa₂O₄ and ZnAl₂O₄, seven separations of O 1s from a metal's line, less the same in that metal's own oxide, were 92% (0.23 eV) off in r²SCAN, which misses that bar, though the sources themselves scatter by 0.1 to 0.3 eV. The shifts of metal–metal bonds in GaSe and InSe had the right sign and were 33% too small, but are too few for a test. No shift at a vacancy or a hydride was checked.", "series": "XPS shifts: pairs of H in oxygen vacancies in amorphous In–Ga–Zn oxide (In:Ga:Zn = 1:2:1)", "cell": {"name": "cell 3, site 150", "atoms_with_no_defect": "In18 Ga36 Zn18 O99", "side_Å": 12.83, "film's_density_g/cm³": 5.66}, "charge": "+2", "hydrogen_is": "one H on metal and a hydroxyl", "metals_about_the_vacant_site_in_the_perfect_film": "InGa2Zn", "atoms_within_4_Å_of_the_defect_or_described_below,_by_their_numbers_in_this_cell,_xyz_in_Å": "the vacant site: -0.22 0.03 -0.09; H 170: 0.00 0.00 0.00; H 171: 3.09 0.30 -0.15; O 91: 2.77 0.08 -1.04; Zn 71: 1.01 -1.15 -0.74; In 17: 0.30 1.69 0.93; Ga 53: -1.89 -1.33 0.92; O 120: -1.29 2.13 -0.61; Zn 66: 2.22 1.89 -1.82; Zn 65: 4.24 -0.97 -1.95; O 153: 5.60 1.22 -0.15; O 95: 1.22 0.30 2.39; Ga 26: 5.38 -0.30 1.18; O 148: 1.52 -2.10 0.82; O 152: -1.33 -2.45 -0.47; O 80: 5.05 -1.68 -0.24; O 158: -2.99 0.08 0.56; Ga 19: -1.02 1.52 -2.38; O 119: 4.76 1.23 2.15; Ga 21: 0.85 -1.52 2.49; O 100: -1.00 -1.52 2.48; O 136: -1.93 -0.09 -2.65; O 166: 0.78 -1.74 -2.54; O 143: 4.22 -1.40 2.29; O 147: 0.72 1.27 -2.90; O 150: 1.27 2.94 -0.52; In 1: 3.44 -2.76 0.95; Ga 28: 5.06 2.66 0.96; O 98: -1.29 2.43 2.09; Zn 70: -2.92 2.08 0.66; In 9: -1.27 -2.20 -2.58; O 117: 4.05 3.70 -0.13; O 105: 5.41 0.23 -2.96; O 159: 3.48 2.83 -2.94; O 132: 1.85 2.90 2.33; Ga 32: 6.35 1.33 -1.81", "about_this_form": ["The film doesn't go back once this defect is undone, so its changes include a lasting rearrangement."], "atoms": [{"line": "O 1s of atom 91", "is": "a hydroxyl's O", "neighbours_(and_how_many_O_each_metal_has)": "Zn at 2.03 Å (4 O), Zn at 2.05 Å (4 O), Zn at 2.17 Å (3 O); H at 0.966 Å", "from_the_defect_Å": 0.97, "in_the_perfect_film": "Zn at 1.89 Å (4 O), Zn at 1.92 Å (4 O), Zn at 1.94 Å (4 O)", "moved_from_there_Å": 0.08, "initial-state_shift_in_r²SCAN_eV": 1.38, "of_which_the_change_from_the_perfect_film_eV": 2.1, "shift_with_the_hole_eV": {"r²SCAN": 2.08, "LAK": 2.23, "HSE06": 2.1}}, {"line": "Zn 2p of atom 71", "is": "the nearest metal to an H on metal", "neighbours": "O at 1.90, 1.91 and 2.17 Å; H at 1.70 Å; nearest metal In at 3.11 Å", "from_the_defect_Å": 1.7, "in_the_perfect_film": "O at 1.93, 1.94, 1.95 and 2.03 Å; nearest metal Ga at 3.10 Å", "moved_from_there_Å": 0.27, "initial-state_shift_in_r²SCAN_eV": 0.56, "of_which_the_change_from_the_perfect_film_eV": 0.98, "shift_with_the_hole_eV": {"r²SCAN": 0.3, "LAK": 0.3, "HSE06": 0.31}}], "other_atoms_within_4_Å": {"columns": "the atom (and its neighbours), its distance from the defect in Å, its initial-state shift in r²SCAN, and the change in that from the perfect film, in eV", "rows": ["In 17 (5 O and 1 H, was 5 O) 1.95 0.41 0.12", "Ga 53 (4 O, was 5 O) 2.38 0.12 0.20", "O 120 (In2GaZn, was InGaZn) 2.42 -0.31 0.25", "Zn 66 (4 O) 2.46 -0.02 0.41", "Zn 65 (4 O) 2.49 0.51 0.50", "O 153 (Ga3) 2.67 0.33 0.14", "O 95 (InGa2) 2.70 0.17 -0.01", "Ga 26 (5 O) 2.72 0.40 0.09", "O 148 (InGaZn) 2.72 -0.14 0.15", "O 152 (InGa2) 2.74 0.18 0.30", "O 80 (InGa2Zn) 2.79 0.94 0.23", "O 158 (Ga2Zn) 2.84 0.38 0.30", "Ga 19 (4 O) 2.85 -0.05 0.15", "O 119 (Ga3) 3.00 0.38 0.05", "Ga 21 (4 O) 3.03 -0.12 0.07", "O 100 (InGa2) 3.07 0.08 0.22", "O 136 (InGa2) 3.09 0.47 0.14", "O 166 (InGaZn2) 3.18 -0.06 0.21", "O 143 (InGa2) 3.19 0.09 0.11", "O 147 (GaZn2) 3.21 -0.16 0.21", "O 150 (In2Zn2) 3.22 0.01 -0.02", "In 1 (5 O) 3.27 0.05 0.05", "Ga 28 (4 O) 3.28 0.23 0.03", "O 98 (InGaZn2) 3.41 0.00 -0.01", "Zn 70 (5 O) 3.47 0.01 0.13", "In 9 (5 O) 3.50 0.14 0.20", "O 117 (InGaZn) 3.53 -0.19 -0.01", "O 105 (GaZn3) 3.64 0.59 0.12", "O 159 (In2Zn2) 3.78 0.23 0.17", "O 132 (InGa2Zn, was InGa2) 3.80 0.01 -0.16", "Ga 32 (4 O) 3.80 0.17 0.07"]}, "initial-state_shifts_in_r²SCAN_of_the_cell's_97_O_other_than_a_hydroxyl's": {"mean_change_from_the_perfect_film_of_the_19_within_4_Å_eV": 0.13, "greatest_eV": {"here": 0.99, "at_the_same_sites_in_the_perfect_film": 0.86}, "number_over_+0.8_eV": {"here": 3, "at_the_same_sites_in_the_perfect_film": 1}}, "rough_addition_to_the_shifts_beside_the_defect_if_it_were_alone,_with_no_background_or_free_carriers,_as_a_point_charge_in_the_film's_calculated_static_permittivity_eV": 0.43, "mean_seconds_for_one_hole_on_16_vCPUs,_with_the_last_two_starting_from_r²SCAN's_orbitals": {"the start in PBEsol": 404, "r²SCAN": 717, "LAK": 668, "HSE06": 3241}, "run_times": ["r²SCAN ground state, with core levels and field gradients, in VASP, 2 runs (171 to 172 atoms): 829 to 964 s each on 16 vCPUs (AMD EPYC, Intel Xeon).", "single points with a core hole in r²SCAN, then LAK, then HSE06, in VASP, 2 runs (172 atoms): 3,892 to 6,170 s each on 16 vCPUs (AMD EPYC).", "LAK ground state, with core levels and field gradients, in VASP (172 atoms): 801 s on 16 vCPUs (Intel Xeon).", "HSE06 ground state, with core levels and field gradients, in VASP (172 atoms): 3,785 s on 16 vCPUs (AMD EPYC)."]}